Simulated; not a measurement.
{"formula": "NbV4Ir5", "space_group": "P4/mmm", "property": "Mössbauer parameters", "of": {"nucleus": "193Ir"}, "method": {"name": "r²SCAN", "program": "dft", "known_error": "These runs use the DFT code's usual PAW data, as the ground state did."}, "notes": ["The hyperfine field rests on the calculated magnetic order, leaves out its orbital and dipolar parts, which can be as large, and isn't given as a value. It has hardly been tested at this nucleus, and may be several times off.", "Spin–orbit coupling is left out, which can move the gradients at and beside Ir. In our tests it moved some heavy elements' by next to nothing, and Bi's in Bi₂Se₃ by over half.", "The gradients are those of the magnetic state, whose order, uneven filling of the orbitals or slight distortion can give a site a gradient or an asymmetry that the structure's symmetry forbids.", "A range runs over a site's atoms, which the magnetic state makes differ.", "The remaining notes are on the crystal's structure and ground state.", "r²SCAN can give a metal moments that are too large, or that the real one lacks, and can choose the wrong order."], "caution": "Some of these results are doubtful; see the notes after them.", "values": {"sites": {"Ir1": {"isomer_shift_mm_per_s": {"from": 1.23, "to": 1.27}, "quadrupole_splitting_mm_per_s": {"from": 0.93, "to": 0.96}, "Vzz_1e21_V_per_m2": {"from": 6.04, "to": 6.25}, "asymmetry": 0.03, "Vzz_axis": "along c", "contact_hyperfine_field_T": null}, "Ir2": {"isomer_shift_mm_per_s": {"from": 1.24, "to": 1.32}, "quadrupole_splitting_mm_per_s": {"from": 0.88, "to": 1.45}, "Vzz_1e21_V_per_m2": {"from": 5.72, "to": 9.35}, "asymmetry": {"from": 0.05, "to": 0.13}, "Vzz_axis": "along c", "contact_hyperfine_field_T": null}, "Ir3": {"isomer_shift_mm_per_s": {"from": 1.19, "to": 1.3}, "quadrupole_splitting_mm_per_s": {"from": 1.44, "to": 1.86}, "Vzz_1e21_V_per_m2": {"from": 9.4, "to": 12.0}, "asymmetry": {"from": 0.01, "to": 0.08}, "Vzz_axis": "along c", "contact_hyperfine_field_T": null}}, "mean_isomer_shift_mm_per_s": 1.26}, "structure": {"cell": {"a": 2.782, "c": 18.286}, "sites": [["Nb", "1a", 0, 0, 0], ["V", "2g", 0, 0, 0.2053], ["V", "2g", 0, 0, 0.4018], ["Ir", "1d", 0.5, 0.5, 0.5], ["Ir", "2h", 0.5, 0.5, 0.112], ["Ir", "2h", 0.5, 0.5, 0.3038]], "relaxed_in": "r²SCAN", "starting_structure": "a calculated one from the Alexandria database"}, "ground_state": {"method": "r²SCAN", "program": "dft", "energy_above_hull_meV_per_atom": 50, "magnetic_order": "antiferromagnetic"}, "notes_on_the_results": {"notes": ["The parameters are for atoms at rest. Velocities are for the γ ray of 73 keV. The splitting has the sign of eQVzz, for the ground level's tabulated quadrupole moment Q of +751 mb (Stone, IAEA, INDC(NDS)-0833, 2021). A site's number counts its element's sites in the structure's order.", "At Ir1, a coarser mesh of k-points changes the quadrupole splitting by 0.07 mm/s.", "At Ir1 the calculation gives a contact hyperfine field of size 0.0 to 31.0 T.", "At Ir2, a coarser mesh of k-points changes the quadrupole splitting by 0.13 mm/s.", "At Ir2 the calculation gives a contact hyperfine field of size 0.0 to 18.8 T.", "At Ir3 the calculation gives a contact hyperfine field of size 0.0 to 33.7 T.", "By Löwdin's projections in the DFT code, Ir1's d orbitals hold 7.95 electrons, and dxy + dx²−y² − (dxz + dyz)/2 − dz² is −0.06, with z along the axis of Vzz; Ir2's d orbitals hold 7.92 electrons, and dxy + dx²−y² − (dxz + dyz)/2 − dz² is −0.01, with z along the axis of Vzz; Ir3's d orbitals hold 7.96 electrons, and dxy + dx²−y² − (dxz + dyz)/2 − dz² is −0.04, with z along the axis of Vzz. These counts move charge from anions to cations, so they compare only between sites with like neighbours, and to about 0.03 electron. A positive imbalance makes Vzz more positive, but uneven p orbitals, which aren't counted, often outweigh it.", "The isomer shift is against Ir metal, from the density at the nucleus by a straight line that is fitted to the measured shifts of 7 sites. So few sites make the known error itself unsure, and five of them are complex ions, which we calculated in salts of our own choice.", "The remaining notes are on the crystal's structure and ground state.", "In its magnetic order, a distortion shifts atoms by up to 0.03 Å, which is averaged out in the structure that is given."]}, "run_times": {"this_property": ["r²SCAN single point with electric field gradients (40 atoms, 216 k-points, spin-polarised): 10 min on 16 vCPUs (Intel Xeon).", "r²SCAN single point with electric field gradients on a coarser k-mesh as a check (40 atoms, 96 k-points, spin-polarised): 4.0 min on 16 vCPUs (Intel Xeon).", "r²SCAN single point (40 atoms, 256 k-points, spin-polarised): 8.1 min on 16 vCPUs (AMD EPYC).", "Together these used 5.9 vCPU-hours."]}}